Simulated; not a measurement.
{"formula": "Sr2Au6Sn3", "space_group": "P-62m", "property": "relaxed structure and formation energy", "method": {"name": "r²SCAN", "program": "dft", "known_error": "On alloys and other crystals with few anions or none in our tests, it missed measured formation enthalpies by 0.05 eV per atom and volumes by 1.5% on average. Its competing phases and elements may have used any of our builds. Put on one zero, their energies agreed within 0.13 meV per atom in nine of ten, but about one magnetic run in fifty ended in another state."}, "notes": ["A learned potential took the relaxation's first steps, and DFT finished it. No distortion of lower symmetry was looked for, except any that an order of spins or orbitals brings, so the crystal may be unstable against one.", "The values with spin–orbit coupling rest on a further run, with no atom moved. All the others leave it out.", "The hull is built from a list of measured and predicted phases of these elements, in the same method. Most of those were relaxed by a learned potential and then loosely by DFT, which in a few left the potential's cell as it was.", "In our tests the cohesive energies of 22 transition metals missed by 0.4 eV per atom on average, and a compound carries its elements' errors in proportion.", "The states at the Fermi level are averaged over about 0.1 eV.", "A label such as Au1 counts that element's sites, in the structure's order.", "The formation energy is relative to fcc Sr (ferromagnetic in r²SCAN, unlike the real metal; the moments lower that metal by about 8 meV per Sr atom), fcc Au and grey Sn.", "Our list of phases has no other structure of this formula, so none was compared.", "r²SCAN puts grey tin, the reference for Sn, about 0.1 eV per atom too far below white tin, the metal (against the real difference in Mehl et al., arXiv:2010.07168). So a metal's formation energy can be about 0.1 eV too high for each Sn atom, as our fit to measured intermetallics also finds, with a wide scatter. That changes its energy above the hull only where elemental Sn is a competing phase."], "values": {"formation_energy_eV_per_atom": -0.479, "energy_above_hull_meV_per_atom": 58, "cohesive_energy_eV_per_atom": 3.56, "band_gap_eV": 0.0, "states_at_fermi_level_per_eV_per_atom": 0.41, "unenhanced_sommerfeld_coefficient_mJ_per_K2_per_mol_of_atoms": 0.96, "density_g_per_cm3": 10.44, "volume_Å3_per_atom": 24.78, "magnetic_order": "none", "formation_energy_with_spin_orbit_eV_per_atom": -0.476, "band_gap_with_spin_orbit_eV": 0.0, "states_at_fermi_level_with_spin_orbit_per_eV_per_atom": 0.42, "dimensions_of_bonding": 3, "is_polar": false, "nearest_neighbours_Å": {"Au–Sn": 2.67, "Sr–Au": 3.4}, "neighbours": {"Sr": "9 Au (3 at 3.40 and 6 at 3.65 Å) and 6 Sn at 3.55 Å", "Au1": "2 Sn at 2.68 Å, 6 Au (2 at 2.80 and 4 at 3.29 Å) and 2 Sr at 3.40 Å", "Au2": "3 Sn (1 at 2.67 and 2 at 2.74 Å), 4 Au at 3.29 Å and 4 Sr at 3.65 Å", "Sn": "5 Au (1 at 2.67, 2 at 2.68 and 2 at 2.74 Å) and 4 Sr at 3.55 Å"}, "lowest_mixture_of_other_formulas": [{"formula": "SrAu2Sn2", "space_group": "P4/nmm", "share_of_atoms": 0.455, "formation_energy_eV_per_atom": -0.585, "structure_is_from": "the Materials Project"}, {"formula": "SrAu5", "space_group": "P6/mmm", "share_of_atoms": 0.273, "formation_energy_eV_per_atom": -0.482, "structure_is_from": "the Materials Project"}, {"formula": "SrAu3Sn2", "space_group": "C2/m", "share_of_atoms": 0.273, "formation_energy_eV_per_atom": -0.511, "structure_is_by_analogy": true}], "energy_above_that_mixture_meV_per_atom": 58}, "structure": {"cell": {"a": 8.143, "c": 4.746}, "sites": [["Sr", "2c", "1/3", "2/3", 0], ["Au", "3f", 0.1984, 0, 0], ["Au", "3g", 0.6807, 0, 0.5], ["Sn", "3g", 0.3522, 0, 0.5]], "relaxed_in": "r²SCAN", "before_relaxation": {"source": "a guess, made by putting other elements into a known structure and scaling its cell", "space_group": "P-62m", "cell": {"a": 8.22, "c": 4.806}, "sites": [["Sr", "2c", "1/3", "2/3", 0], ["Au", "3f", 0.2099, 0, 0], ["Au", "3g", 0.6765, 0, 0.5], ["Sn", "3g", 0.3502, 0, 0.5]]}}, "notes_on_the_results": {"notes": ["No lower state came from starting with parallel spins."]}, "run_times": {"relaxation_and_ground_state": ["The learned potential PET-MAD, first guess at the structure, which DFT may not use (11 atoms): 12 s on 4 vCPUs (AMD EPYC).", "r²SCAN single point, 5 runs (11 atoms): from 15 s (200 k-points, light settings) to 45 s (200 k-points, spin-polarised, light settings) on 4 vCPUs, summing to 2.1 min.", "r²SCAN relaxation, 2 runs (11 atoms, 4 steps): 13 s (200 k-points) and 17 s (396 k-points) on 16 vCPUs (AMD EPYC).", "r²SCAN single point with band energies (11 atoms, 225 k-points, bands at 88 k-points): 13 s on 16 vCPUs (AMD EPYC).", "r²SCAN single point with density of states (11 atoms, 96 k-points, 768-point k-mesh for the density of states): 52 s on 4 vCPUs (Intel Xeon).", "r²SCAN+SOC single point with density of states (11 atoms, 96 k-points, 768-point k-mesh for the density of states): 27 s on 16 vCPUs (AMD EPYC).", "Together these used 31 vCPU-minutes."]}}